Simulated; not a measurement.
{"material": "amorphous Nb₆₁La₁₇Ti₁₂Si₁₀ oxide", "nominal_atomic_percent": {"La": 5.28, "Nb": 18.94, "O": 68.94, "Si": 3.11, "Ti": 3.73}, "how_its_cells_were_made": "The learned potential PET-MAD-S 1.6 cooled 6 melts of about 99 atoms (starting temperature 3100 to 3800 K) at 69 to 84 K/ps, with its pressure corrected to DFT's, to 45% of their starting temperature, and then to 300 K in a few ps. VASP, in r²SCAN+rVV10 without spin, then relaxed each glass's atoms and volume at 0 K. Springs kept the hot anions from pairing. So fast a quench leaves more disorder than a real glass has, and the composition may really crystallise or unmix.", "cell": "Number 6 of 6. One cell's values scatter about the glass's.", "atoms_in_the_cell": {"La": 5, "Nb": 19, "O": 69, "Si": 4, "Ti": 3}, "structure": {"method": "A learned potential's quench, last relaxed in r²SCAN+rVV10 by our DFT code.", "cubic_cell_side_angstrom": 11.25, "positions_angstrom": {"La": [[3.02, 7.48, 2.47], [10.37, 0.67, 8.64], [0.9, 5.84, 8.63], [5.91, 8.22, 8.48], [4.61, 4.33, 7.46]], "Nb": [[7.62, 1.4, 0.05], [6.68, 3.63, 2.84], [7.7, 8.49, 3.2], [9.86, 8.45, 8.74], [9.19, 5.9, 10.66], [3.27, 7.5, 6.21], [2.4, 1.33, 7.06], [6.43, 6.53, 0.79], [4.42, 2.1, 4.39], [1.19, 4.39, 0.83], [1.66, 0.94, 0.33], [1.29, 9.8, 4.47], [8.33, 9.67, 0.15], [2.29, 9.46, 9.27], [5.73, 6.56, 4.66], [4.64, 10.27, 3.56], [5.97, 0.77, 7.03], [7.89, 3.4, 8.31], [5.1, 10.71, 0.03]], "O": [[9.26, 7.43, 3.16], [7.36, 8.24, 1.24], [0.42, 1.76, 6.96], [7.25, 7.69, 4.89], [6.95, 11.0, 0.98], [4.65, 3.51, 3.23], [9.28, 10.06, 9.66], [1.9, 5.53, 1.97], [6.46, 10.45, 7.74], [7.71, 1.02, 6.02], [6.97, 6.64, 10.29], [10.26, 7.99, 5.44], [6.63, 10.14, 3.34], [3.87, 0.68, 3.17], [10.83, 5.67, 4.18], [5.37, 2.65, 5.92], [4.41, 6.78, 0.43], [4.72, 9.68, 1.66], [1.69, 8.31, 5.69], [8.45, 4.35, 9.87], [0.18, 4.44, 7.09], [0.68, 7.95, 3.34], [5.25, 6.79, 6.53], [2.61, 9.73, 3.13], [10.93, 10.53, 3.88], [1.78, 10.97, 8.25], [6.36, 4.89, 4.47], [8.43, 4.09, 3.36], [5.88, 1.12, 10.58], [2.69, 5.95, 7.03], [10.99, 5.27, 10.89], [9.08, 9.67, 2.06], [6.73, 9.51, 10.37], [9.26, 0.27, 0.45], [0.47, 0.54, 1.68], [10.16, 9.96, 7.15], [8.46, 1.76, 9.64], [9.35, 7.95, 10.71], [4.56, 6.0, 9.17], [0.68, 1.51, 10.17], [8.93, 0.99, 3.31], [5.46, 0.21, 5.07], [6.51, 1.86, 3.51], [0.49, 8.44, 8.71], [5.95, 7.27, 2.81], [2.09, 2.75, 0.9], [3.77, 6.42, 4.42], [9.82, 6.52, 8.77], [2.0, 11.06, 5.54], [3.58, 8.63, 7.67], [10.99, 3.76, 1.93], [8.48, 9.87, 4.9], [2.81, 2.26, 5.37], [2.45, 5.08, 10.55], [2.81, 2.81, 8.03], [9.41, 2.81, 7.31], [4.13, 0.56, 7.35], [8.42, 8.32, 7.35], [7.52, 2.8, 1.2], [4.42, 8.82, 4.74], [6.32, 2.3, 8.25], [2.5, 7.53, 9.99], [3.56, 0.5, 0.3], [7.03, 4.77, 7.57], [6.0, 4.83, 1.46], [4.18, 9.71, 9.92], [1.6, 10.2, 10.79], [10.63, 2.99, 4.91], [8.36, 5.84, 1.04]], "Si": [[9.24, 9.09, 6.11], [3.53, 6.31, 10.36], [10.84, 3.1, 6.5], [10.64, 7.27, 4.02]], "Ti": [[10.06, 11.22, 2.4], [7.53, 0.38, 4.38], [10.22, 4.1, 3.55]]}}, "density": {"method": "The volume that VASP's r²SCAN+rVV10 gave after the learned potential's quench.", "known_error": "It was 4% from the measured density (root mean square) in 45 oxide glasses and dense films.", "g_per_cm3": 4.45}, "thermal_conductivity": {"method": "Calculated by the harmonic theory of Allen and Feldman, in r²SCAN+rVV10 without spin, by our plane-wave PAW DFT code. That relaxed the cell's atoms again at its volume, to 0.003 eV/Å, and found its force constants by perturbation theory, at 500 eV and Γ. They were interpolated to 4×4×4 wavevectors, with the long-ranged forces of the Born charges. A mode's diffusivity sums its couplings to the others by the heat flux, and we gave that sum's delta function a Gaussian's standard deviation of 1.1 meV, which is four spacings of the lower half of the modes. The modes have Bose–Einstein statistics, and the structure is frozen at every temperature. Anharmonicity, the long free paths of sound waves, any electrons' heat and a film's interfaces are left out.", "known_error": "It usually reads low, and it failed its check on films. For about 55 bulk oxide glasses at room temperature, it gave a median 0.8 of the measured value, and 0.65 to 1.1 for eight in ten. About a quarter of those were measured as diffusivities, which we multiplied by our own heat capacities. For 19 oxide and nitride films the median was 0.8 too, but that range was 0.5 to 1.6, and it predicted the changes between one laboratory's films no better than assuming none. In–Zn and In–Ga–Zn oxides read 0.45 to 0.75, and no oxide of Hf or Zr could be checked. Other temperatures are nearly unchecked, and the cold values can be much lower still, as Si₃N₄'s was at 100 K.", "at_300_k_w_per_m_k": 0.717, "along_x_y_and_z_at_300_k_w_per_m_k": [0.79, 0.706, 0.653], "by_temperature_w_per_m_k": {"100 K": 0.367, "150 K": 0.5, "200 K": 0.596, "250 K": 0.665, "300 K": 0.717, "400 K": 0.784, "500 K": 0.824, "600 K": 0.848}}, "dielectric_response": {"method": "Perturbation theory in r²SCAN+rVV10 by our DFT code, on a shifted 2×2×2 mesh, with the ions' part from the harmonic modes at Γ. One soft mode can dominate that part in a cell.", "known_error": "These weren't themselves checked against measurements. In 356 oxide cells both constants were a median 2% above those of a method in VASP, whose static constant erred by about 25% against measured oxides. That one was 1.6 to 1.8 times too high for five of nine films with much La or Zr, and only 0.4 to 0.6 of the four highest measured constants, those of Nb₂O₅, SrTa₂O₆, LaLuO₃ and a bismuth borate.", "electronic_dielectric_constant": 4.23, "static_dielectric_constant": 18.7, "mean_born_charges_e": {"La": 4.49, "Nb": 5.88, "O": -2.38, "Si": 3.9, "Ti": 4.92}}, "run_times": ["r²SCAN+rVV10 relaxation, perturbation theory with a field and Allen–Feldman sums in our DFT code (100 atoms): 588 s on 16 vCPUs (AMD EPYC)."]}